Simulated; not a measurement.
{"formula": "ScZr2Co", "space_group": "Pnma", "property": "optical response and colour of a metal", "method": {"name": "r²SCAN", "program": "dft", "known_error": "In our tests on 21 metals, its reflectance near 633 nm missed the measured one by 4 percentage points in the median, but by 19 to 28 in copper, TiN and AuAl₂, and in an earlier test by 38 in VN."}, "notes": ["The spectrum is that of independent particles, without local fields or spin–orbit coupling. The free electrons' damping isn't calculated, but taken as 0.1 eV. The transitions between bands are smeared by 0.1 eV, and their lifetimes, which would smooth peaks and dips, are left out.", "A reflectance is a flat surface's at normal incidence, and the colour is that of its mirror reflection in daylight. They and ε are means over polarisations. The film is free-standing and has that mean ε, and the sunlight is AM1.5G. The sphere is far smaller than the wavelength, and a value for a range is a mean over photon energy.", "The lowest plasmon is taken as the first energy at which ε₁ rises through zero with an ε₂ under 2, or under 5 if that zero is sharp. The strongest peak of energy loss can lie far higher. Over 8 eV ε₁ often grazes zero, so the plasmon can be many eV wide, and another zero could have counted. Its energy hasn't been tested against measurement.", "The remaining notes are on the crystal's structure and ground state.", "r²SCAN puts the magnetic metals Cr, Fe and Co too low in energy beside many of their compounds, so one that has been made can seem unstable, most of all where that element is among its competing phases."], "structure": {"cell": {"a": 6.201, "b": 9.084, "c": 5.738}, "sites": [["Sc", "4c", 0.0322, 0.25, 0.146], ["Zr", "8d", 0.1711, 0.0638, 0.6806], ["Co", "4c", 0.3872, 0.25, 0.9191]], "relaxed_in": "r²SCAN", "starting_structure": "a calculated one from the Alexandria database"}, "values": {"unscreened_plasma_energy_of_free_electrons_eV": 1.72, "polarisation_of_plasmon_and_onset": "none, as they are those of the mean ε", "lowest_plasmon_eV": 15.44, "interband_onset_eV": null, "reflectance_percent": {"450 nm": 53, "550 nm": 58, "633 nm": 57, "650 nm": 58}, "permittivity_at_633_nm": {"ε1": -0.98, "ε2": 25}, "interband_ε2": {"0.5 eV": 72, "0.75 eV": 51, "1 eV": 43, "1.25 eV": 35, "1.5 eV": 31, "2 eV": 24, "3 eV": 15, "5 eV": 7.5}, "plasmonic_quality_−ε1/ε2_at_633_nm": 0.04, "colour_CIELAB": {"L*": 80, "a*": -2, "b*": 4, "C*": 4}, "sunlight_absorbed_by_an_opaque_piece_percent": 41, "daylight_through_a_10_nm_film_percent": 19, "width_of_hyperbolic_range_eV": 0.0, "absorption_of_a_small_sphere_in_water_um2_per_um3": {"400 to 700 nm": 14, "700 to 1350 nm": 4.3}, "mean_interband_ε2_from_800_to_2500_nm": 44}, "ground_state": {"method": "r²SCAN", "program": "dft", "energy_above_hull_meV_per_atom": 64, "magnetic_order": "none"}, "notes_on_the_results": {"notes": ["The free electrons' plasma energy is 1.72 eV (1.8 along a, 1.7 along b and 1.7 along c). The mean ε₁ first rises through zero at 0.57 eV, but with an ε₂ of 63 that is too damped to count as a plasmon. The lowest zero that is sharp, or has little loss, is the plasmon at 15.44 eV.", "The mean ε₂ of the transitions between bands is already over 1 at 0.3 eV, the lowest energy that is looked at, so no onset is given. A clear window, in which it stays under 1 just above the plasmon, is looked for only where the plasmon lies under 5 eV.", "At 633 nm, by axis, ε is −5.9 + 29i along a, 0.88 + 23i along b and 2.1 + 23i along c. Depending on the polarisation, it reflects 63% along a, 55% along b and 54% along c, a contrast of 9 points.", "The absorption of a small sphere of it in water has no strong, clear peak between 0.5 and 5 eV, but rises to 70 μm² per μm³ by 5 eV. The sphere's plasmon needs ε₁ near −3.5 and a small ε₂.", "From 1.74 eV to 2.16 eV, ε₁ is negative for one polarisation and positive for another, and that is the widest of several such stretches. But to count as hyperbolic it has to be larger in size than ε₂ in both, and no such range is 0.05 eV wide. Within that stretch it comes nearest at 1.92 eV, where ε is −5.9 + 31i along a, 0.57 + 23i along b and 2.1 + 23i along c."]}, "run_times": {"this_property": ["r²SCAN single point with independent-particle optics (16 atoms, 200 k-points, 100-point k-mesh for the optics, 279 bands, k·p interpolation between the k-points): 1.8 min on 16 vCPUs (Intel Xeon)."]}}